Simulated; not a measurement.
{"series": "addition to dangling bonds, as the face changes (reaction: SiCl₂(g) → SiCl₂*; crystal: Si; cover of the other sites: none)", "what_changes": "the face", "about": "These values are gathered from the members' own records, and the series may have further members that aren't given here. A pair of members is compared in the methods that have both. The methods disagree on it if two put it in opposite orders, each by more than any stated margin, and it's otherwise too close to tell if one is within that margin. Signs are counted likewise. A percentage is null where the mean size is within the margin. Agreement between methods doesn't show that they're right.", "quantities": [{"quantity": "the largest rise on the whole way from the reactants to the products, any desorption included, in eV", "methods_and_checks": ["Plane-wave PAW DFT on slabs in the DFT code, with no zero-point terms. A learned potential proposed the structures, r²SCAN+rVV10 converged them, and any other method is a single point on those. This sort of step missed our check against measurements. Against the measured activation energy of acetylene's sticking on Si(001), with zero-point terms added and the lowest of our mechanisms, r²SCAN+rVV10 was 0.50 eV too low (311% of its size). On the same structures the error was 0.48 eV (302%) in HSE06-D3(BJ), 0.41 eV (255%) in rev-vdW-DF2, 0.01 eV (6%) in RPBE. An apparent activation energy of sticking is only a rough measure of the saddle's energy from the gas. RPBE has no dispersion term, so can put a state that dispersion binds, as it does a large adsorbed molecule, far too high. The methods' agreement is therefore also counted without it."], "members": [{"member": "(001)-2×1 with rebonded SB steps, at two neighbouring rebonded atoms at a step's foot (bare Si and bare Si)", "note": "No saddle was found. Its own record lists a doubt.", "r²SCAN+rVV10": 0.0}, {"member": "(001)-2×1, at the two atoms of one dimer (bare Si and bare Si)", "note": "No saddle was found.", "r²SCAN+rVV10": 0.0}]}, {"quantity": "the reaction energy, in eV", "methods_and_checks": ["Plane-wave PAW DFT on slabs in the DFT code, with no zero-point terms. A learned potential proposed the structures, r²SCAN+rVV10 converged them, and any other method is a single point on those. This sort of step missed our check against measurements. Against the measured activation energy of acetylene's sticking on Si(001), with zero-point terms added and the lowest of our mechanisms, r²SCAN+rVV10 was 0.50 eV too low (311% of its size). On the same structures the error was 0.48 eV (302%) in HSE06-D3(BJ), 0.41 eV (255%) in rev-vdW-DF2, 0.01 eV (6%) in RPBE. An apparent activation energy of sticking is only a rough measure of the saddle's energy from the gas. RPBE has no dispersion term, so can put a state that dispersion binds, as it does a large adsorbed molecule, far too high. The methods' agreement is therefore also counted without it."], "members": [{"member": "(001)-2×1 with rebonded SB steps, at two neighbouring rebonded atoms at a step's foot (bare Si and bare Si)", "note": "Its own record lists a doubt.", "r²SCAN+rVV10": -3.21, "HSE06-D3(BJ)": -3.26, "rev-vdW-DF2": -2.72, "RPBE": -2.15}, {"member": "(001)-2×1, at the two atoms of one dimer (bare Si and bare Si)", "r²SCAN+rVV10": -2.67, "HSE06-D3(BJ)": -2.68, "rev-vdW-DF2": -2.22, "RPBE": -1.71}], "agreement": {"margin": 0.03, "all methods but RPBE": {"on_each_member's_sign": {"agree": 2, "disagree": 0}, "on_each_pair's_order": {"agree": 1, "disagree": 0}}, "all methods": {"on_each_member's_sign": {"agree": 2, "disagree": 0}, "on_each_pair's_order": {"agree": 1, "disagree": 0}}, "HSE06-D3(BJ) against r²SCAN+rVV10": {"on_each_member's_sign": {"agree": 2, "disagree": 0}, "on_each_pair's_order": {"agree": 1, "disagree": 0}, "mean_difference": -0.03, "mean_absolute_difference_as_percent_of_the_mean_size": 1.0, "mean_absolute_difference_in_changes_between_members_as_percent_of_their_mean_size": 7.4}, "rev-vdW-DF2 against r²SCAN+rVV10": {"on_each_member's_sign": {"agree": 2, "disagree": 0}, "on_each_pair's_order": {"agree": 1, "disagree": 0}, "mean_difference": 0.47, "mean_absolute_difference_as_percent_of_the_mean_size": 16.0, "mean_absolute_difference_in_changes_between_members_as_percent_of_their_mean_size": 7.4}, "RPBE against r²SCAN+rVV10": {"on_each_member's_sign": {"agree": 2, "disagree": 0}, "on_each_pair's_order": {"agree": 1, "disagree": 0}, "mean_difference": 1.01, "mean_absolute_difference_as_percent_of_the_mean_size": 34.4, "mean_absolute_difference_in_changes_between_members_as_percent_of_their_mean_size": 18.5}}}]}